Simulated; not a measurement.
{"formula": "Rb4CdV5O15Cl", "space_group": "P4", "property": "refractive index and optical absorption", "method": {"name": "r²SCAN by independent particles, moved to HSE06's gap, without excitons, local fields, phonons or spin–orbit coupling", "program": "dft", "known_error": "In our tests on 54 crystals with direct gaps over 1.2 eV, it missed the refractive index measured below the gap by 3% on average, while Abbe numbers were about a quarter too high, and absorption near the edge was often only half the measured."}, "notes": ["The onsets share the error of HSE06's gap. In our tests on 25 oxides of early transition metals to which it gave 2 to 4 eV, HSE06 missed the measured gap, mostly an edge of absorption, by 0.4 eV on average, and was usually too wide.", "The remaining notes are on the crystal's structure and ground state.", "In our tests on thirteen oxides of pentavalent V, the gap in r²SCAN was from 13% narrower than the measured one to 30% wider, and more often wider."], "structure": {"cell": {"a": 9.14, "c": 5.579}, "sites": [["Rb", "4d", 0.164, 0.325, 0], ["Cd", "1a", 0, 0, 0.5659], ["V", "1b", 0.5, 0.5, 0.5464], ["V", "4d", 0.1426, 0.6175, 0.5212], ["O", "1b", 0.5, 0.5, 0.2626], ["O", "2c", 0, 0.5, 0.6338], ["O", "4d", 0.1135, 0.7865, 0.624], ["O", "4d", 0.1415, 0.6155, 0.2285], ["O", "4d", 0.3097, 0.5529, 0.6354], ["Cl", "1a", 0, 0, 0.1016]], "relaxed_in": "r²SCAN", "starting_structure": "a measured one from the Crystallography Open Database"}, "values": {"refractive_index_at_long_wavelengths": 1.86, "electronic_permittivity": 3.47, "refractive_index_at_589_nm": 1.92, "birefringence_at_long_wavelengths": 0.015, "birefringence_at_589_nm": 0.003, "abbe_number": 20, "onset_of_direct_absorption_at_1_per_μm_eV": 3.63, "onset_above_band_gap_eV": 0.03, "onset_of_direct_absorption_at_10_per_μm_eV": 4.04, "direct_absorption_at_589_nm_per_μm": 0, "efficiency_of_an_ideal_solar_cell_0.5_μm_thick_by_direct_absorption_percent": 0.7}, "ground_state": {"method": "r²SCAN", "program": "dft", "energy_above_hull_meV_per_atom": 0, "magnetic_order": "none"}, "notes_on_the_results": {"notes": ["Every transition is moved up by 1.16 eV, which makes the least direct gap 3.63 eV, as in HSE06. The band gap in HSE06 is 3.60 eV, and without phonons nothing is absorbed between the two.", "The transition across r²SCAN's least direct gap, at Z, is weak: its Kane energy 2|p|²/m is 0.01 eV, as a mean over polarisations (0.00 across c and 0.03 along c). The first transition at that point whose mean Kane energy is 1 eV or more lies 2.39 eV higher.", "Some polarisation reaches 1 per μm at 3.63 eV, and at 4.65 eV all of them do, a spread of 1.02 eV. By axis, it is first reached at 3.63 eV across c and 4.65 eV along c. In between, the strongest absorption falls back to 0.99 per μm, at 3.90 eV.", "Up to 11 eV, the mean ε₂, smoothed, has peaks of 1.9 at 4.1 eV, 3.9 at 6.1 eV, 3.3 at 7.4 eV and 4.5 at 8.9 eV."]}, "run_times": {"this_property": ["HSE06 single point with band energies (26 atoms, 36 k-points, bands at 6 k-points): 88 s on 16 vCPUs (AMD EPYC).", "r²SCAN single point with independent-particle optics, 2 runs (26 atoms, 45 k-points): 69 s (1 k-point for the optics, 65 empty bands) and 16 min (118 empty bands) on 4 vCPUs (AMD EPYC).", "Together these used 93 vCPU-minutes."]}}